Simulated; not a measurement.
{"formula": "Cu2MgRh4S8", "space_group": "R-3m", "property": "Seebeck coefficient against doping and temperature", "of": {"carriers": "electrons"}, "method": {"name": "Boltzmann equation at a constant relaxation time, on HSE06's bands with spin–orbit coupling, as our own script fitted them to its levels and r²SCAN's", "program": "The DFT code and BoltzTraP2 26.3.1", "known_error": "In our tests on 16 doped crystals with gaps under 1 eV in r²SCAN, it missed 66 measured coefficients by 20 μV/K in the median, and nine in ten by under 70."}, "notes": ["BoltzTraP2 interpolated the bands from 209 k-points that symmetry leaves distinct, and misses further points near the edges by about 1 meV.", "Each mass is that of one parabolic band with as many electrons and the same conductivity or Seebeck coefficient. Those are of the electrons alone, and count the undoped crystal's own among them.", "The values without an axis are for grains of all orientations side by side.", "While one sign of carrier conducts, the coefficient depends on how the relaxation time changes with energy, and not on its length. The second set of values has scattering in proportion to the density of states, which in doped crystals missed measurements by more, nearly always falling short, and sometimes had the wrong sign.", "The highest power factor is sought among the dopings of 10¹⁷ to 10²¹ per cm³ that give the coefficient the carriers' own sign, and leave the Fermi level within 0.5 eV of the gap.", "Doping only moves the Fermi level in the static crystal's bands, which is crude at 10²¹ per cm³. Phonon drag and polarons are left out, and whether the crystal can be so doped or so heated isn't calculated.", "The remaining notes are on the crystal's structure and ground state.", "r²SCAN puts Cu's and Ag's filled d levels too high, so such a compound's gap is typically 0.6 to 1.1 eV too narrow, and can close."], "caution": "Some of these results are doubtful; see the notes after them.", "structure": {"cell": {"a": 6.958, "c": 17.733}, "sites": [["Cu", "6c", 0, 0, 0.1402], ["Mg", "3a", 0, 0, 0], ["Rh", "3b", 0, 0, 0.5], ["Rh", "9e", 0.5, 0, 0], ["S", "6c", 0, 0, 0.2643], ["S", "18h", 0.1533, 0.8467, 0.5861]], "relaxed_in": "r²SCAN", "starting_structure": "a calculated one from the Materials Project"}, "values": {"net_doping_per_cm3": [1e+18, 1e+19, 1e+20, 1e+21], "seebeck_coefficient_microvolt_per_K": {"300 K": [-498, -302, -128, -33], "600 K": [-589, -392, -203, -63], "900 K": [-500, -440, -251, -88]}, "seebeck_coefficient_with_scattering_by_density_of_states_microvolt_per_K": {"300 K": [-444, -251, -90, -7], "600 K": [-535, -338, -153, -28], "900 K": [-530, -388, -197, -52]}, "seebeck_coefficient_by_axis_microvolt_per_K": {"a": {"300 K": [-497, -301, -127, -32], "600 K": [-588, -391, -202, -61], "900 K": [-483, -438, -249, -86]}, "c": {"300 K": [-499, -303, -129, -34], "600 K": [-591, -394, -205, -65], "900 K": [-524, -444, -254, -90]}}, "conductivity_over_relaxation_time_1e18_per_ohm_m_s": {"300 K": [0.059, 0.59, 5.7, 45], "600 K": [0.055, 0.55, 5.4, 43], "900 K": [0.097, 0.52, 5.0, 41]}, "conductivity_over_relaxation_time_by_axis_1e18_per_ohm_m_s": {"a": {"300 K": [0.053, 0.52, 5.1, 39], "600 K": [0.049, 0.49, 4.8, 38], "900 K": [0.087, 0.46, 4.4, 36]}, "c": {"300 K": [0.071, 0.71, 6.9, 57], "600 K": [0.068, 0.68, 6.6, 55], "900 K": [0.12, 0.64, 6.2, 53]}}, "undoped_seebeck_coefficient_microvolt_per_K": {"600 K": -598, "900 K": -432}, "undoped_seebeck_coefficient_with_scattering_by_density_of_states_microvolt_per_K": {"600 K": -821, "900 K": -555}, "undoped_seebeck_coefficient_by_axis_microvolt_per_K": {"a": {"600 K": -544, "900 K": -402}, "c": {"600 K": -683, "900 K": -476}}, "undoped_conductivity_over_relaxation_time_1e18_per_ohm_m_s": {"600 K": 0.0019, "900 K": 0.07}, "undoped_conductivity_over_relaxation_time_by_axis_1e18_per_ohm_m_s": {"a": {"600 K": 0.0017, "900 K": 0.063}, "c": {"600 K": 0.0022, "900 K": 0.083}}, "undoped_carriers_of_each_sign_per_cm3": {"600 K": 2.9e+16, "900 K": 1.2e+18}, "fermi_level_above_the_conduction_band_bottom_eV": {"300 K": [-0.08, -0.02, 0.07, 0.3], "600 K": [-0.23, -0.1, 0.03, 0.29], "900 K": [-0.35, -0.21, -0.02, 0.28]}, "conductivity_mass_in_electron_masses": {"300 K": [0.48, 0.48, 0.5, 0.62], "600 K": [0.51, 0.51, 0.52, 0.65], "900 K": [0.55, 0.55, 0.56, 0.68]}, "seebeck_mass_in_electron_masses": {"300 K": [1.0, 1.0, 1.1, 1.1], "600 K": [1.1, 1.1, 1.1, 1.1], "900 K": [1.1, 1.1, 1.1, 1.0]}, "highest_power_factor_over_relaxation_time_1e10_W_per_m_K2_s": {"300 K": 9.3, "600 K": 24, "900 K": 40}, "doping_at_that_power_factor_per_cm3": {"300 K": 9e+19, "600 K": 2e+20, "900 K": 4e+20}, "seebeck_coefficient_at_that_power_factor_microvolt_per_K": {"300 K": -135, "600 K": -140, "900 K": -154}, "gap_of_these_bands_eV": 0.98}, "ground_state": {"method": "r²SCAN", "program": "dft", "energy_above_hull_meV_per_atom": 59, "magnetic_order": "none"}, "notes_on_the_results": {"notes": ["The bands are r²SCAN's, corrected by a fit to HSE06's own levels at 34 k-points. Near the edges the fit misses a point that is left out of it by about 8 meV, on average.", "The bands have a gap of 0.98 eV, against a gap of 0.35 eV in r²SCAN with spin–orbit coupling. HSE06 was made self-consistent on a thin k-mesh, which can widen a narrow gap by about 0.05 eV.", "Within 0.3 eV of their bottom, the conduction bands have minima at the zone-boundary point k = (0, 0.5, 1) (3 valleys). Here k is in the reciprocal axes of the conventional cell. Valleys with a barrier of under 15 meV between them count as one.", "The undoped crystal's own electrons and holes change the coefficient by 10 μV/K or more up to 10¹⁸ per cm³ at 900 K, and the second set's often at heavier doping and lower temperature too. Those values hang on the gap, and on giving electrons and holes the same relaxation time.", "The undoped values hang on the gap, and the coefficient above all on the assumption that electrons and holes have the same relaxation time. At 600 K they hold only for a perfect crystal, since a real one's defects can outnumber so few carriers. At 600 K the coefficient can be tens of μV/K off, since the sums count no state over 18 kT from the Fermi level. At 300 K the gap is too wide for the sums to give them.", "The remaining notes are on the crystal's structure and ground state.", "Learned potentials relaxed some other structures of this formula and put them higher, and DFT didn't calculate them, so one may still be lower."]}, "run_times": {"this_property": ["r²SCAN+SOC single point with band energies, 7 runs (15 atoms, 108 k-points): from 18 s (bands at 4 k-points) to 39 s (bands at 60 k-points) on 16 vCPUs (Intel Xeon), summing to 3.5 min.", "Gaussian-process model of a hybrid's correction to the bands, 3 runs: 1 to 2 s each on 4 vCPUs (AMD EPYC), summing to 5 s.", "HSE06+SOC single point with band energies, 3 runs (15 atoms, 16 k-points, light settings): from 2.9 min to 3.3 min (both of those: bands at 9 k-points) on 16 vCPUs (Intel Xeon), summing to 9.4 min.", "BoltzTraP2, band interpolation and Boltzmann transport (15 atoms, 11 bands, 209 irreducible k-points): 4 s on 4 vCPUs (AMD EPYC).", "BoltzTraP2, band interpolation and search for valleys (15 atoms, 11 bands, 209 irreducible k-points): 2 s on 4 vCPUs (AMD EPYC).", "Together these used 3.4 vCPU-hours."]}}